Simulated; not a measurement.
{"material": "PdZn on 6H-SiC(000-1)", "family": "contacts to silicon carbide", "design": {"semiconductor": "6H-SiC", "face": "(000-1)", "contact": "PdZn"}, "name": "PdZn on 6H-SiC(000-1)", "semiconductor": "6H-SiC", "semiconductor_face": "(000-1)", "contact": "PdZn", "contact_structure": "relaxed from COD 1538775", "contact_space_group": "P4/mmm", "spin": "none, so any magnetic order is left out", "terminating_element": null, "segregated_element": null, "method": "Periodic cells of alternating semiconductor and contact, each with two interfaces and its own orientation of the contact, which takes the strain. The learned potential PET-MAD chose each cell's endings and arrangement. Our DFT code then relaxed all but the semiconductor's middle in r²SCAN (PAW, 480 eV). A barrier joins r²SCAN's Fermi level to the bulk's HSE06 band edges through the electrostatic potential in that middle, with spin–orbit coupling in the valence edge. It is the named face's, and the interface energy is the mean of that face's and the opposite one's. The interface energy is against the bulk semiconductor and the strained contact, whose strain energy is the learned potential's, at the chemical potentials given, which are in the middle of any range that is left free, and against the pure element for any added atoms. That with no reservoir has each cell at the potentials that favour it least, of those that the two crystals allow. A relaxation has settled once its forces are under 0.12 eV/Å and the next step promises under 0.03 eV, or once they are under 0.35 eV/Å and two steps have gained under 0.03 eV.", "check_against_measurements": {"summary": "This method failed its comparison with measurements on such contacts. Against 8 published barriers of cleanly laid or reacted contacts on bare 6H-SiC, it was 0.39 eV off (root mean square), and 0.18 eV too high on average. Seven more, on oxygen-covered 3C-SiC, were 0.71 eV too low. Over all 15, the difference between two contacts was 0.51 eV off, which is worse than the 0.41 eV of predicting none, and had the right sign in only 12 of 23 pairs that differ by 0.2 eV or more. Most compounds, and interface energies, are unchecked. The calculated gaps are 0.11 to 0.14 eV under the measured ones in Hara's thesis (Kyoto University). So these values are this method's, and aren't known to be a real contact's.", "properties": {}}, "notes": ["on this polar face the barrier is rough, as the potential's slope in the semiconductor's middle is followed in a straight line to the face", "every interface is clean and at 0 K; the search lets the outer 3 to 4 Å of each crystal mix, which for a reactive metal can take up most or all of the contact, as that may be only 11 Å thick", "the search is short and can miss the lowest arrangement, and the barriers have no image lowering or band bending", "the k-mesh is shifted to leave out the zone's centre, so states at a band's very edge aren't sampled; a negative barrier means that the Fermi level lies in the band, and its size is rough", "VASP supplied the band edges' small steps from the k-mesh to the true extrema, and the spin–orbit shift", "the search could add or remove outer atoms, so the element that meets the contact needn't be the one that usually ends this face"], "electron_barrier_eV": 0.93, "hole_barrier_eV": 1.98, "hse06_band_gap_eV": 2.91, "interface_energy_J_per_m2": 1.67, "interface_energy_with_no_reservoir_J_per_m2": 2.5, "values_are": "means over the cells", "cells_without_a_result": 0, "barrier_standard_error_eV": 0.16, "barrier_standard_error_is": "from the 0.27 eV by which such a contact's cells usually scatter", "chemical_potentials_against_the_elements_eV": {"Si": -0.36, "C": -0.36, "Pd": -0.6, "Zn": -0.6}, "cells": [{"contact_face": "(110)", "contact_strains_percent": [5.2, -0.2], "area_angstrom2": 57.4, "formula": "C56Pd30Si63Zn24", "electron_barrier_eV": 0.98, "hole_barrier_eV": 1.93, "interface_energy_J_per_m2": 1.66, "rough_electron_barrier_at_the_opposite_face_eV": 1.49, "k_mesh": [4, 4, 1], "largest_force_eV_per_angstrom": 0.067, "relaxation_settled": true, "thickest_mixed_layer_angstrom": 0.0, "contact_atoms": 54, "contact_atoms_over_3.6_angstrom_from_the_semiconductors": 37, "structure_from_the_learned_potential": {"lattice_angstrom": [[6.153, 5.329, 0.0], [-7.692, 2.664, 0.0], [-1.348, -0.456, 35.971]], "species": ["Pd", "Pd", "Zn", "Pd", "Pd", "Zn", "Zn", "Zn", "Pd", "Zn", "Pd", "Zn", "Zn", "Zn", "Pd", "Pd", "Si", "Si", "Si", "Si", "Si", "Si", "Si", "C", "C", "C", "C", "C", "C", "C", "Si", "Si", "Si", "Si", "Si", "Si", "Si", "C", "C", "C", "C", "C", "C", "C", "Si", "Si", "Si", "Si", "Si", "Si", "Si", "C", "C", "C", "C", "C", "C", "C", "Si", "Si", "Si", "Si", "Si", "Si", "Si", "C", "C", "C", "C", "C", "C", "C", "Si", "Si", "Si", "Si", "Si", "Si", "Si", "C", "C", "C", "C", "C", "C", "C", "Si", "Si", "Si", "Si", "Si", "Si", "Si", "C", "C", "C", "C", "C", "C", "C", "Si", "Si", "Si", "Si", "Si", "Si", "Si", "C", "C", "C", "C", "C", "C", "C", "Si", "Si", "Si", "Si", "Si", "Si", "Si", "C", "C", "C", "C", "C", "C", "C", "Si", "Si", "Si", "Si", "Si", "Si", "Si", "Pd", "Pd", "Pd", "Pd", "Pd", "Pd", "Zn", "Zn", "Pd", "Pd", "Pd", "Pd", "Zn", "Zn", "Zn", "Zn", "Zn", "Zn", "Pd", "Pd", "Pd", "Pd", "Zn", "Zn", "Zn", "Zn", "Pd", "Pd", "Pd", "Pd", "Zn", "Zn", "Zn", "Zn", "Pd", "Pd", "Pd", "Pd"], "cartesian_positions_angstrom": [[-3.63, 5.798, -14.804], [-6.719, 3.099, -14.792], [-4.016, 3.109, -14.793], [-1.317, 3.135, -14.783], [1.722, 5.768, -14.789], [4.448, 5.786, -14.768], [1.347, 3.123, -14.717], [-0.945, 5.784, -14.72], [-2.889, 1.795, -12.816], [-0.154, 1.796, -12.803], [-5.084, 4.388, -12.805], [-2.488, 4.469, -12.799], [0.594, 7.109, -12.797], [2.873, 4.444, -12.768], [-2.192, 7.199, -12.712], [0.192, 4.457, -12.608], [-4.634, 4.438, -10.452], [-3.069, 1.773, -10.437], [4.651, 4.455, -10.427], [1.484, 4.457, -10.426], [-1.481, 4.449, -10.406], [-0.016, 7.116, -10.379], [0.0, 1.772, -10.355], [3.071, 3.57, -9.83], [-3.069, 3.566, -9.807], [1.536, 6.224, -9.771], [-1.543, 0.885, -9.747], [-6.154, 3.554, -9.744], [-1.53, 6.21, -9.738], [0.004, 3.538, -9.708], [3.074, 3.559, -7.906], [-3.072, 3.558, -7.896], [1.537, 6.219, -7.878], [-1.541, 0.889, -7.866], [-6.151, 3.552, -7.862], [-1.537, 6.217, -7.856], [0.002, 3.551, -7.836], [-3.084, 5.332, -7.264], [3.074, 5.326, -7.257], [-4.607, 2.666, -7.258], [1.548, 2.666, -7.249], [-1.545, 2.666, -7.244], [-1.539, 7.996, -7.242], [0.003, 5.333, -7.239], [-4.61, 2.666, -5.357], [-3.08, 5.33, -5.359], [-1.542, 2.666, -5.35], [0.003, 5.332, -5.346], [0.001, 0.002, -5.348], [1.545, 2.666, -5.351], [3.076, 5.327, -5.357], [-6.15, 3.553, -4.721], [3.079, 3.554, -4.719], [-3.077, 3.556, -4.72], [-1.541, 6.216, -4.721], [-1.54, 0.888, -4.72], [0.002, 3.552, -4.721], [1.541, 6.219, -4.72], [-6.153, 3.553, -2.831], [3.077, 3.553, -2.831], [-3.077, 3.553, -2.831], [-1.538, 6.217, -2.831], [-1.538, 0.888, -2.831], [0.0, 3.553, -2.831], [1.538, 6.217, -2.831], [0.0, 1.776, -2.204], [1.538, 4.441, -2.204], [-4.615, 4.441, -2.204], [4.615, 4.441, -2.204], [-3.077, 1.776, -2.204], [-1.538, 4.441, -2.204], [0.0, 7.105, -2.204], [0.0, 1.776, -0.317], [1.538, 4.441, -0.317], [-4.615, 4.441, -0.317], [4.615, 4.441, -0.317], [-3.077, 1.776, -0.317], [-1.538, 4.441, -0.317], [0.0, 7.105, -0.317], [-4.615, 2.664, 0.307], [-3.077, 5.329, 0.307], [-1.538, 2.664, 0.307], [0.0, 5.329, 0.307], [0.0, 0.0, 0.307], [1.538, 2.664, 0.307], [3.077, 5.329, 0.307], [-4.615, 2.664, 2.2], [-3.077, 5.329, 2.2], [-1.538, 2.664, 2.2], [0.0, 5.329, 2.2], [0.0, 0.0, 2.2], [1.538, 2.664, 2.2], [3.077, 5.329, 2.2], [0.0, 1.776, 2.831], [1.538, 4.441, 2.831], [-4.615, 4.441, 2.831], [4.615, 4.441, 2.831], [-3.077, 1.776, 2.831], [-1.538, 4.441, 2.831], [0.0, 7.105, 2.831], [-0.01, 1.781, 4.725], [1.535, 4.438, 4.722], [-4.625, 4.442, 4.705], [4.623, 4.441, 4.718], [-3.076, 1.762, 4.711], [-1.529, 4.441, 4.711], [0.005, 7.102, 4.714], [-6.169, 3.552, 5.338], [3.08, 3.557, 5.343], [-3.079, 3.547, 5.29], [-1.526, 6.216, 5.348], [-1.54, 0.881, 5.377], [-0.0, 3.556, 5.39], [1.542, 6.209, 5.366], [-3.09, 3.548, 7.138], [-6.184, 3.54, 7.216], [3.095, 3.555, 7.221], [-1.513, 6.213, 7.231], [1.54, 6.211, 7.262], [-1.538, 0.874, 7.279], [0.003, 3.564, 7.306], [-3.045, 5.309, 7.78], [-4.638, 2.678, 7.788], [-1.576, 2.668, 7.848], [1.562, 2.648, 7.852], [-1.55, 7.972, 7.916], [0.015, 5.342, 7.934], [3.078, 5.32, 7.934], [-3.16, 5.0, 9.622], [-4.524, 3.006, 9.626], [2.005, 2.516, 9.662], [-2.01, 2.808, 9.663], [-1.485, 7.68, 9.837], [-0.026, 5.653, 9.849], [3.086, 5.315, 9.851], [1.468, 4.076, 11.189], [-1.449, 1.26, 11.187], [4.466, 3.914, 11.247], [1.73, 6.756, 11.25], [-1.329, 4.312, 11.272], [-6.348, 3.681, 11.282], [0.012, 2.667, 13.067], [3.092, 5.33, 13.173], [2.739, 2.623, 13.292], [-2.71, 2.707, 13.296], [0.322, 5.392, 13.35], [5.854, 5.27, 13.356], [-2.333, 5.34, 13.392], [-5.332, 2.652, 13.394], [1.546, 3.988, 15.188], [-1.519, 1.339, 15.195], [-0.755, 6.662, 15.327], [-3.833, 3.995, 15.282], [-1.116, 3.952, 15.27], [1.977, 6.615, 15.286], [4.2, 4.042, 15.285], [1.142, 1.376, 15.269], [0.011, 2.663, 17.252], [3.093, 5.325, 17.268], [-2.294, 5.322, 17.221], [-5.37, 2.667, 17.234], [-2.673, 2.648, 17.243], [0.416, 5.306, 17.242], [2.69, 2.675, 17.24], [5.769, 5.351, 17.246], [-1.524, 1.334, 19.233], [1.549, 3.99, 19.225], [-3.833, 3.996, 19.203], [-0.753, 6.654, 19.198], [1.936, 6.656, 19.231], [-1.149, 3.999, 19.216], [1.158, 1.336, 19.233], [4.258, 3.981, 19.214]]}, "structure_relaxed_in_r2scan": {"lattice_angstrom": [[6.153, 5.329, 0.0], [-7.692, 2.664, 0.0], [-1.355, -0.409, 35.916]], "species": ["Pd", "Pd", "Zn", "Pd", "Pd", "Zn", "Zn", "Zn", "Pd", "Zn", "Pd", "Zn", "Zn", "Zn", "Pd", "Pd", "Si", "Si", "Si", "Si", "Si", "Si", "Si", "C", "C", "C", "C", "C", "C", "C", "Si", "Si", "Si", "Si", "Si", "Si", "Si", "C", "C", "C", "C", "C", "C", "C", "Si", "Si", "Si", "Si", "Si", "Si", "Si", "C", "C", "C", "C", "C", "C", "C", "Si", "Si", "Si", "Si", "Si", "Si", "Si", "C", "C", "C", "C", "C", "C", "C", "Si", "Si", "Si", "Si", "Si", "Si", "Si", "C", "C", "C", "C", "C", "C", "C", "Si", "Si", "Si", "Si", "Si", "Si", "Si", "C", "C", "C", "C", "C", "C", "C", "Si", "Si", "Si", "Si", "Si", "Si", "Si", "C", "C", "C", "C", "C", "C", "C", "Si", "Si", "Si", "Si", "Si", "Si", "Si", "C", "C", "C", "C", "C", "C", "C", "Si", "Si", "Si", "Si", "Si", "Si", "Si", "Pd", "Pd", "Pd", "Pd", "Pd", "Pd", "Zn", "Zn", "Pd", "Pd", "Pd", "Pd", "Zn", "Zn", "Zn", "Zn", "Zn", "Zn", "Pd", "Pd", "Pd", "Pd", "Zn", "Zn", "Zn", "Zn", "Pd", "Pd", "Pd", "Pd", "Zn", "Zn", "Zn", "Zn", "Pd", "Pd", "Pd", "Pd"], "cartesian_positions_angstrom": [[-3.598, 5.755, -14.746], [-6.71, 3.053, -14.769], [-4.017, 3.054, -14.769], [-1.314, 3.091, -14.755], [1.72, 5.705, -14.741], [4.467, 5.734, -14.773], [1.348, 3.07, -14.707], [-0.938, 5.735, -14.703], [-2.864, 1.721, -12.821], [-0.154, 1.727, -12.797], [-5.09, 4.35, -12.803], [-2.482, 4.368, -12.746], [0.587, 7.061, -12.761], [2.882, 4.374, -12.717], [-2.191, 7.141, -12.71], [0.203, 4.397, -12.641], [-4.623, 4.46, -10.462], [-3.075, 1.787, -10.444], [4.649, 4.478, -10.433], [1.478, 4.472, -10.435], [-1.49, 4.467, -10.391], [-0.023, 7.13, -10.387], [-0.003, 1.78, -10.352], [3.072, 3.586, -9.832], [-3.071, 3.577, -9.8], [1.531, 6.238, -9.778], [-1.547, 0.904, -9.74], [-6.155, 3.566, -9.752], [-1.536, 6.223, -9.732], [-0.001, 3.544, -9.714], [3.074, 3.573, -7.909], [-3.075, 3.57, -7.896], [1.536, 6.231, -7.884], [-1.544, 0.901, -7.865], [-6.154, 3.563, -7.868], [-1.54, 6.226, -7.858], [-0.001, 3.557, -7.843], [-3.087, 5.343, -7.255], [3.071, 5.338, -7.25], [-4.611, 2.677, -7.253], [1.547, 2.676, -7.245], [-1.547, 2.677, -7.236], [-1.54, 8.005, -7.236], [0.002, 5.34, -7.237], [-4.612, 2.671, -5.358], [-3.082, 5.336, -5.358], [-1.543, 2.672, -5.349], [0.001, 5.337, -5.35], [-0.0, 0.007, -5.35], [1.544, 2.671, -5.353], [3.074, 5.333, -5.356], [-6.152, 3.558, -4.718], [3.077, 3.559, -4.715], [-3.078, 3.561, -4.716], [-1.54, 6.222, -4.717], [-1.541, 0.894, -4.716], [0.001, 3.557, -4.717], [1.539, 6.224, -4.717], [-6.153, 3.553, -2.831], [3.077, 3.553, -2.831], [-3.077, 3.553, -2.831], [-1.538, 6.217, -2.831], [-1.538, 0.888, -2.831], [0.0, 3.553, -2.831], [1.538, 6.217, -2.831], [0.0, 1.776, -2.204], [1.538, 4.441, -2.204], [-4.615, 4.441, -2.204], [4.615, 4.441, -2.204], [-3.077, 1.776, -2.204], [-1.538, 4.441, -2.204], [0.0, 7.105, -2.204], [0.0, 1.776, -0.317], [1.538, 4.441, -0.317], [-4.615, 4.441, -0.317], [4.615, 4.441, -0.317], [-3.077, 1.776, -0.317], [-1.538, 4.441, -0.317], [0.0, 7.105, -0.317], [-4.615, 2.664, 0.307], [-3.077, 5.329, 0.307], [-1.538, 2.664, 0.307], [0.0, 5.329, 0.307], [0.0, 0.0, 0.307], [1.538, 2.664, 0.307], [3.077, 5.329, 0.307], [-4.615, 2.664, 2.2], [-3.077, 5.329, 2.2], [-1.538, 2.664, 2.2], [0.0, 5.329, 2.2], [0.0, 0.0, 2.2], [1.538, 2.664, 2.2], [3.077, 5.329, 2.2], [0.0, 1.776, 2.831], [1.538, 4.441, 2.831], [-4.615, 4.441, 2.831], [4.615, 4.441, 2.831], [-3.077, 1.776, 2.831], [-1.538, 4.441, 2.831], [0.0, 7.105, 2.831], [-0.011, 1.784, 4.731], [1.532, 4.44, 4.728], [-4.625, 4.443, 4.709], [4.623, 4.445, 4.722], [-3.076, 1.764, 4.715], [-1.528, 4.442, 4.717], [0.004, 7.105, 4.717], [-6.17, 3.554, 5.336], [3.08, 3.56, 5.341], [-3.079, 3.548, 5.289], [-1.526, 6.219, 5.344], [-1.542, 0.885, 5.376], [-0.001, 3.556, 5.396], [1.542, 6.212, 5.365], [-3.084, 3.547, 7.136], [-6.183, 3.541, 7.217], [3.097, 3.551, 7.22], [-1.511, 6.215, 7.231], [1.539, 6.213, 7.266], [-1.537, 0.878, 7.287], [0.005, 3.566, 7.327], [-3.043, 5.303, 7.774], [-4.634, 2.684, 7.781], [-1.58, 2.67, 7.859], [1.571, 2.647, 7.861], [-1.551, 7.974, 7.913], [0.016, 5.352, 7.939], [3.08, 5.317, 7.933], [-3.121, 4.969, 9.612], [-4.555, 3.035, 9.617], [2.016, 2.508, 9.682], [-2.017, 2.809, 9.687], [-1.484, 7.668, 9.831], [-0.044, 5.685, 9.855], [3.085, 5.3, 9.836], [1.45, 4.102, 11.166], [-1.432, 1.216, 11.165], [4.421, 3.885, 11.231], [1.784, 6.767, 11.22], [-1.32, 4.315, 11.298], [-6.348, 3.67, 11.3], [0.016, 2.661, 13.042], [3.09, 5.328, 13.202], [2.757, 2.629, 13.256], [-2.718, 2.696, 13.264], [0.337, 5.406, 13.326], [5.84, 5.248, 13.33], [-2.33, 5.34, 13.395], [-5.326, 2.645, 13.384], [1.548, 3.988, 15.18], [-1.516, 1.336, 15.188], [-0.752, 6.66, 15.315], [-3.832, 3.996, 15.267], [-1.108, 3.941, 15.231], [1.978, 6.626, 15.275], [4.202, 4.031, 15.276], [1.143, 1.377, 15.225], [0.013, 2.661, 17.233], [3.094, 5.324, 17.249], [-2.285, 5.319, 17.201], [-5.375, 2.672, 17.215], [-2.672, 2.653, 17.224], [0.418, 5.306, 17.22], [2.683, 2.661, 17.22], [5.781, 5.352, 17.226], [-1.523, 1.333, 19.2], [1.553, 3.988, 19.21], [-3.832, 3.992, 19.186], [-0.756, 6.651, 19.178], [1.926, 6.65, 19.208], [-1.142, 3.996, 19.189], [1.168, 1.347, 19.216], [4.26, 3.972, 19.177]]}}, {"contact_face": "(110)", "contact_strains_percent": [5.8, -0.7], "area_angstrom2": 57.4, "formula": "C56Pd30Si64Zn23", "electron_barrier_eV": 0.86, "hole_barrier_eV": 2.05, "interface_energy_J_per_m2": 1.58, "rough_electron_barrier_at_the_opposite_face_eV": 1.43, "k_mesh": [6, 4, 1], "largest_force_eV_per_angstrom": 0.08, "relaxation_settled": true, "thickest_mixed_layer_angstrom": 0.1, "contact_atoms": 53, "contact_atoms_over_3.6_angstrom_from_the_semiconductors": 35, "structure_from_the_learned_potential": {"lattice_angstrom": [[4.615, 2.664, 0.0], [-7.692, 7.993, 0.0], [3.07, -0.273, 36.089]], "species": ["Zn", "Zn", "Zn", "Pd", "Zn", "Pd", "Pd", "Pd", "Pd", "Si", "Pd", "Zn", "Zn", "Zn", "Pd", "Pd", "Si", "Si", "Si", "Si", "Si", "Si", "Si", "C", "C", "C", "C", "C", "C", "C", "Si", "Si", "Si", "Si", "Si", "Si", "Si", "C", "C", "C", "C", "C", "C", "C", "Si", "Si", "Si", "Si", "Si", "Si", "Si", "C", "C", "C", "C", "C", "C", "C", "Si", "Si", "Si", "Si", "Si", "Si", "Si", "C", "C", "C", "C", "C", "C", "C", "Si", "Si", "Si", "Si", "Si", "Si", "Si", "C", "C", "C", "C", "C", "C", "C", "Si", "Si", "Si", "Si", "Si", "Si", "Si", "C", "C", "C", "C", "C", "C", "C", "Si", "Si", "Si", "Si", "Si", "Si", "Si", "C", "C", "C", "C", "C", "C", "C", "Si", "Si", "Si", "Si", "Si", "Si", "Si", "C", "C", "C", "C", "C", "C", "C", "Si", "Si", "Si", "Si", "Si", "Si", "Si", "Pd", "Pd", "Pd", "Pd", "Pd", "Pd", "Pd", "Pd", "Zn", "Zn", "Pd", "Pd", "Zn", "Zn", "Zn", "Zn", "Zn", "Zn", "Pd", "Pd", "Pd", "Pd", "Zn", "Zn", "Zn", "Zn", "Pd", "Pd", "Pd", "Pd", "Zn", "Zn", "Zn", "Zn", "Pd", "Pd", "Pd", "Pd"], "cartesian_positions_angstrom": [[-5.346, 9.245, -14.699], [0.895, 6.467, -14.728], [-0.784, 2.519, -14.706], [1.56, 3.853, -14.759], [-2.303, 7.788, -14.632], [-1.465, 5.144, -14.722], [-4.667, 6.58, -14.692], [-2.937, 10.41, -14.62], [0.695, 1.825, -12.736], [-6.089, 7.066, -12.732], [-0.548, 7.162, -12.741], [-2.987, 5.911, -12.732], [0.052, 4.472, -12.708], [3.052, 3.181, -12.708], [-3.981, 8.519, -12.58], [-2.271, 3.188, -12.56], [0.057, 1.783, -10.448], [1.57, 4.507, -10.444], [-4.596, 9.701, -10.429], [-1.574, 4.406, -10.423], [-3.114, 7.131, -10.414], [-0.034, 7.123, -10.411], [-6.149, 7.099, -10.361], [3.097, 3.547, -9.846], [0.02, 3.572, -9.81], [-1.567, 6.2, -9.794], [-6.139, 8.876, -9.74], [-4.62, 6.22, -9.734], [-3.109, 3.574, -9.723], [-3.061, 8.881, -9.713], [3.083, 3.55, -7.911], [0.006, 3.564, -7.897], [-1.549, 6.212, -7.882], [1.544, 0.891, -7.86], [-4.614, 6.218, -7.854], [-3.085, 3.56, -7.849], [-3.075, 8.88, -7.839], [-1.532, 2.662, -7.278], [1.543, 2.674, -7.268], [-0.009, 5.328, -7.253], [-0.001, 0.007, -7.252], [-1.536, 7.984, -7.242], [-3.078, 5.332, -7.236], [-4.615, 7.993, -7.232], [-4.615, 7.994, -5.343], [-3.076, 5.33, -5.345], [-1.537, 7.99, -5.346], [-1.533, 2.663, -5.364], [-0.003, 5.328, -5.353], [-0.002, 0.005, -5.352], [1.542, 2.67, -5.36], [1.538, 0.893, -4.723], [-4.616, 6.216, -4.716], [-3.075, 8.884, -4.72], [-3.074, 3.549, -4.726], [-1.538, 6.215, -4.716], [3.077, 3.556, -4.723], [0.002, 3.552, -4.726], [1.538, 0.888, -2.831], [-4.615, 6.217, -2.831], [-3.077, 8.882, -2.831], [-3.077, 3.553, -2.831], [-1.538, 6.217, -2.831], [3.077, 3.553, -2.831], [0.0, 3.553, -2.831], [0.0, 1.776, -2.204], [-6.153, 7.105, -2.204], [-4.615, 9.77, -2.204], [0.0, 7.105, -2.204], [-3.077, 7.105, -2.204], [1.538, 4.441, -2.204], [-1.538, 4.441, -2.204], [0.0, 1.776, -0.317], [-6.153, 7.105, -0.317], [-4.615, 9.77, -0.317], [0.0, 7.105, -0.317], [-3.077, 7.105, -0.317], [1.538, 4.441, -0.317], [-1.538, 4.441, -0.317], [-4.615, 7.993, 0.307], [-3.077, 5.329, 0.307], [-1.538, 7.993, 0.307], [-1.538, 2.664, 0.307], [0.0, 5.329, 0.307], [0.0, 0.0, 0.307], [1.538, 2.664, 0.307], [-4.615, 7.993, 2.2], [-3.077, 5.329, 2.2], [-1.538, 7.993, 2.2], [-1.538, 2.664, 2.2], [0.0, 5.329, 2.2], [0.0, 0.0, 2.2], [1.538, 2.664, 2.2], [0.0, 1.776, 2.831], [-6.153, 7.105, 2.831], [-4.615, 9.77, 2.831], [0.0, 7.105, 2.831], [-3.077, 7.105, 2.831], [1.538, 4.441, 2.831], [-1.538, 4.441, 2.831], [0.004, 1.775, 4.712], [-6.155, 7.099, 4.712], [-4.614, 9.767, 4.709], [-0.002, 7.103, 4.715], [-3.08, 7.102, 4.72], [1.541, 4.444, 4.71], [-1.54, 4.44, 4.714], [1.543, 0.881, 5.343], [-4.621, 6.21, 5.357], [-3.079, 8.881, 5.355], [-3.08, 3.553, 5.36], [-1.536, 6.212, 5.358], [3.077, 3.552, 5.339], [0.003, 3.559, 5.346], [3.079, 3.549, 7.213], [0.007, 3.554, 7.222], [-6.15, 8.866, 7.22], [-3.072, 3.563, 7.246], [-1.543, 6.218, 7.241], [-4.626, 6.206, 7.243], [-3.085, 8.879, 7.24], [1.545, 2.656, 7.834], [-1.533, 2.669, 7.835], [-0.005, 0.003, 7.855], [-4.62, 7.98, 7.87], [-3.076, 5.33, 7.873], [-1.551, 7.986, 7.88], [0.005, 5.332, 7.9], [1.325, 2.442, 9.684], [-1.342, 2.555, 9.694], [-0.014, 0.365, 9.714], [-4.344, 7.793, 9.738], [-1.874, 7.834, 9.752], [-3.083, 5.599, 9.755], [0.118, 5.38, 9.779], [-2.89, 3.679, 11.118], [2.784, 3.495, 11.183], [-3.153, 9.251, 11.223], [-5.883, 8.704, 11.238], [0.036, 3.625, 11.26], [-4.9, 6.0, 11.239], [-1.368, 6.095, 11.396], [-0.02, 0.977, 13.377], [-3.838, 4.843, 13.319], [2.346, 2.212, 13.394], [-4.281, 7.645, 13.408], [1.361, 4.825, 13.473], [-1.942, 8.98, 13.389], [-1.065, 3.578, 13.468], [-1.585, 1.518, 15.377], [-6.011, 8.309, 15.291], [-0.177, 5.578, 15.32], [-2.83, 6.891, 15.308], [0.672, 2.9, 15.395], [-3.632, 9.57, 15.358], [-2.464, 4.228, 15.455], [-5.19, 5.608, 15.42], [2.379, 2.239, 17.3], [-2.2, 8.922, 17.39], [-0.83, 3.537, 17.392], [-3.826, 4.913, 17.488], [0.086, 0.879, 17.352], [-4.519, 7.618, 17.349], [1.454, 4.884, 17.377], [-1.506, 6.231, 17.418], [-6.068, 8.214, 19.387], [-3.067, 6.932, 19.365], [-1.516, 1.567, 19.311], [0.019, 5.558, 19.435], [-3.822, 9.584, 19.385], [-5.357, 5.584, 19.425], [0.821, 2.865, 19.322], [-2.281, 4.227, 19.443]]}, "structure_relaxed_in_r2scan": {"lattice_angstrom": [[4.615, 2.664, 0.0], [-7.692, 7.993, 0.0], [3.077, -0.273, 36.071]], "species": ["Zn", "Zn", "Zn", "Pd", "Zn", "Pd", "Pd", "Pd", "Pd", "Si", "Pd", "Zn", "Zn", "Zn", "Pd", "Pd", "Si", "Si", "Si", "Si", "Si", "Si", "Si", "C", "C", "C", "C", "C", "C", "C", "Si", "Si", "Si", "Si", "Si", "Si", "Si", "C", "C", "C", "C", "C", "C", "C", "Si", "Si", "Si", "Si", "Si", "Si", "Si", "C", "C", "C", "C", "C", "C", "C", "Si", "Si", "Si", "Si", "Si", "Si", "Si", "C", "C", "C", "C", "C", "C", "C", "Si", "Si", "Si", "Si", "Si", "Si", "Si", "C", "C", "C", "C", "C", "C", "C", "Si", "Si", "Si", "Si", "Si", "Si", "Si", "C", "C", "C", "C", "C", "C", "C", "Si", "Si", "Si", "Si", "Si", "Si", "Si", "C", "C", "C", "C", "C", "C", "C", "Si", "Si", "Si", "Si", "Si", "Si", "Si", "C", "C", "C", "C", "C", "C", "C", "Si", "Si", "Si", "Si", "Si", "Si", "Si", "Pd", "Pd", "Pd", "Pd", "Pd", "Pd", "Pd", "Pd", "Zn", "Zn", "Pd", "Pd", "Zn", "Zn", "Zn", "Zn", "Zn", "Zn", "Pd", "Pd", "Pd", "Pd", "Zn", "Zn", "Zn", "Zn", "Pd", "Pd", "Pd", "Pd", "Zn", "Zn", "Zn", "Zn", "Pd", "Pd", "Pd", "Pd"], "cartesian_positions_angstrom": [[-5.332, 9.257, -14.715], [0.869, 6.479, -14.725], [-0.779, 2.535, -14.682], [1.565, 3.87, -14.748], [-2.333, 7.786, -14.625], [-1.481, 5.153, -14.699], [-4.717, 6.585, -14.699], [-2.926, 10.42, -14.602], [0.755, 1.851, -12.761], [-6.076, 7.118, -12.724], [-0.582, 7.135, -12.756], [-3.074, 5.936, -12.73], [0.051, 4.472, -12.691], [3.088, 3.225, -12.695], [-4.007, 8.562, -12.617], [-2.29, 3.213, -12.579], [0.06, 1.78, -10.466], [1.574, 4.507, -10.424], [-4.61, 9.704, -10.432], [-1.571, 4.388, -10.415], [-3.104, 7.114, -10.412], [-0.018, 7.109, -10.421], [-6.145, 7.097, -10.36], [3.1, 3.544, -9.837], [0.023, 3.564, -9.799], [-1.559, 6.19, -9.791], [-6.142, 8.868, -9.734], [-4.619, 6.211, -9.735], [-3.107, 3.572, -9.699], [-3.06, 8.878, -9.729], [3.086, 3.545, -7.909], [0.009, 3.56, -7.894], [-1.547, 6.206, -7.884], [1.544, 0.885, -7.865], [-4.612, 6.214, -7.861], [-3.086, 3.559, -7.843], [-3.071, 8.877, -7.854], [-1.531, 2.659, -7.266], [1.545, 2.669, -7.258], [-0.008, 5.324, -7.239], [-0.0, 0.0, -7.244], [-1.535, 7.982, -7.24], [-3.077, 5.331, -7.224], [-4.612, 7.991, -7.23], [-4.614, 7.992, -5.347], [-3.075, 5.331, -5.343], [-1.537, 7.988, -5.35], [-1.533, 2.659, -5.363], [-0.003, 5.326, -5.351], [-0.001, 0.001, -5.353], [1.542, 2.668, -5.361], [1.539, 0.89, -4.718], [-4.616, 6.216, -4.711], [-3.075, 8.882, -4.715], [-3.074, 3.549, -4.72], [-1.536, 6.216, -4.709], [3.078, 3.552, -4.718], [0.002, 3.55, -4.72], [1.538, 0.888, -2.831], [-4.615, 6.217, -2.831], [-3.077, 8.882, -2.831], [-3.077, 3.553, -2.831], [-1.538, 6.217, -2.831], [3.077, 3.553, -2.831], [0.0, 3.553, -2.831], [0.0, 1.776, -2.204], [-6.153, 7.105, -2.204], [-4.615, 9.77, -2.204], [0.0, 7.105, -2.204], [-3.077, 7.105, -2.204], [1.538, 4.441, -2.204], [-1.538, 4.441, -2.204], [0.0, 1.776, -0.317], [-6.153, 7.105, -0.317], [-4.615, 9.77, -0.317], [0.0, 7.105, -0.317], [-3.077, 7.105, -0.317], [1.538, 4.441, -0.317], [-1.538, 4.441, -0.317], [-4.615, 7.993, 0.307], [-3.077, 5.329, 0.307], [-1.538, 7.993, 0.307], [-1.538, 2.664, 0.307], [0.0, 5.329, 0.307], [0.0, 0.0, 0.307], [1.538, 2.664, 0.307], [-4.615, 7.993, 2.2], [-3.077, 5.329, 2.2], [-1.538, 7.993, 2.2], [-1.538, 2.664, 2.2], [0.0, 5.329, 2.2], [0.0, 0.0, 2.2], [1.538, 2.664, 2.2], [0.0, 1.776, 2.831], [-6.153, 7.105, 2.831], [-4.615, 9.77, 2.831], [0.0, 7.105, 2.831], [-3.077, 7.105, 2.831], [1.538, 4.441, 2.831], [-1.538, 4.441, 2.831], [0.004, 1.775, 4.715], [-6.154, 7.1, 4.717], [-4.614, 9.767, 4.714], [0.0, 7.104, 4.72], [-3.078, 7.103, 4.725], [1.541, 4.446, 4.714], [-1.539, 4.441, 4.719], [1.542, 0.881, 5.339], [-4.619, 6.212, 5.353], [-3.078, 8.881, 5.35], [-3.079, 3.554, 5.355], [-1.534, 6.213, 5.356], [3.077, 3.552, 5.334], [0.005, 3.558, 5.338], [3.08, 3.551, 7.213], [0.012, 3.554, 7.217], [-6.148, 8.865, 7.222], [-3.068, 3.566, 7.249], [-1.541, 6.218, 7.247], [-4.622, 6.207, 7.246], [-3.083, 8.88, 7.242], [1.546, 2.653, 7.827], [-1.527, 2.674, 7.822], [-0.006, 0.006, 7.85], [-4.615, 7.98, 7.868], [-3.075, 5.33, 7.873], [-1.552, 7.988, 7.879], [0.013, 5.328, 7.898], [1.329, 2.456, 9.678], [-1.354, 2.563, 9.678], [-0.025, 0.375, 9.707], [-4.334, 7.795, 9.738], [-1.867, 7.833, 9.753], [-3.081, 5.594, 9.757], [0.172, 5.337, 9.776], [-2.876, 3.684, 11.154], [2.792, 3.51, 11.184], [-3.151, 9.255, 11.227], [-5.888, 8.713, 11.217], [0.03, 3.59, 11.272], [-4.911, 6.026, 11.255], [-1.328, 6.093, 11.33], [-0.03, 0.983, 13.362], [-3.839, 4.846, 13.316], [2.336, 2.215, 13.374], [-4.316, 7.641, 13.421], [1.36, 4.826, 13.482], [-1.977, 8.995, 13.406], [-1.05, 3.552, 13.484], [-1.577, 1.534, 15.379], [-6.036, 8.312, 15.283], [-0.176, 5.558, 15.325], [-2.857, 6.901, 15.309], [0.712, 2.879, 15.409], [-3.676, 9.6, 15.361], [-2.469, 4.237, 15.456], [-5.21, 5.59, 15.413], [2.376, 2.239, 17.32], [-2.218, 8.924, 17.372], [-0.821, 3.545, 17.377], [-3.833, 4.916, 17.471], [0.078, 0.885, 17.368], [-4.538, 7.621, 17.335], [1.464, 4.89, 17.382], [-1.511, 6.239, 17.416], [-6.067, 8.219, 19.386], [-3.081, 6.942, 19.342], [-1.52, 1.572, 19.313], [0.008, 5.563, 19.436], [-3.821, 9.583, 19.389], [-5.356, 5.589, 19.398], [0.813, 2.885, 19.331], [-2.288, 4.227, 19.421]]}}, {"contact_face": "(110)", "contact_strains_percent": [1.0, -4.9], "area_angstrom2": 65.6, "formula": "C64Pd35Si72Zn31", "electron_barrier_eV": 0.96, "hole_barrier_eV": 1.95, "interface_energy_J_per_m2": 1.77, "rough_electron_barrier_at_the_opposite_face_eV": 1.45, "k_mesh": [6, 2, 1], "largest_force_eV_per_angstrom": 0.102, "relaxation_settled": true, "thickest_mixed_layer_angstrom": 0.0, "contact_atoms": 66, "contact_atoms_over_3.6_angstrom_from_the_semiconductors": 48, "structure_from_the_learned_potential": {"lattice_angstrom": [[4.615, 2.664, 0.0], [-6.153, 10.658, 0.0], [-0.581, -1.884, 36.66]], "species": ["Pd", "Zn", "Pd", "Zn", "Zn", "Pd", "Pd", "Zn", "Zn", "Pd", "Zn", "Pd", "Zn", "Zn", "Zn", "Pd", "Pd", "Pd", "Pd", "Pd", "Si", "Si", "Si", "Si", "Si", "Si", "Si", "Si", "C", "C", "C", "C", "C", "C", "C", "C", "Si", "Si", "Si", "Si", "Si", "Si", "Si", "Si", "C", "C", "C", "C", "C", "C", "C", "C", "Si", "Si", "Si", "Si", "Si", "Si", "Si", "Si", "C", "C", "C", "C", "C", "C", "C", "C", "Si", "Si", "Si", "Si", "Si", "Si", "Si", "Si", "C", "C", "C", "C", "C", "C", "C", "C", "Si", "Si", "Si", "Si", "Si", "Si", "Si", "Si", "C", "C", "C", "C", "C", "C", "C", "C", "Si", "Si", "Si", "Si", "Si", "Si", "Si", "Si", "C", "C", "C", "C", "C", "C", "C", "C", "Si", "Si", "Si", "Si", "Si", "Si", "Si", "Si", "C", "C", "C", "C", "C", "C", "C", "C", "Si", "Si", "Si", "Si", "Si", "Si", "Si", "Si", "C", "C", "C", "C", "C", "C", "C", "C", "Si", "Si", "Si", "Si", "Si", "Si", "Si", "Si", "Pd", "Pd", "Pd", "Pd", "Pd", "Zn", "Zn", "Zn", "Zn", "Pd", "Zn", "Zn", "Pd", "Pd", "Pd", "Zn", "Zn", "Zn", "Zn", "Zn", "Zn", "Pd", "Pd", "Pd", "Pd", "Pd", "Zn", "Zn", "Zn", "Zn", "Zn", "Pd", "Pd", "Pd", "Pd", "Pd", "Zn", "Zn", "Zn", "Zn", "Zn", "Pd", "Pd", "Pd", "Pd", "Pd"], "cartesian_positions_angstrom": [[-2.996, 5.375, -14.945], [1.363, 2.033, -14.979], [3.656, 3.372, -15.006], [-1.696, 11.624, -14.937], [-1.912, 3.071, -14.876], [-4.004, 10.31, -15.022], [0.408, 4.34, -14.893], [-3.594, 7.835, -14.821], [-0.648, 6.621, -14.738], [-1.228, 9.128, -14.851], [-5.513, 10.805, -12.89], [-3.214, 12.234, -12.839], [0.218, 8.416, -12.758], [2.331, 4.092, -12.846], [-2.781, 9.705, -12.78], [-2.272, 7.211, -12.697], [0.116, 2.546, -12.728], [-1.755, 4.498, -12.651], [-0.462, 10.975, -12.566], [0.503, 5.889, -12.481], [-3.021, 7.119, -10.426], [-3.098, 12.424, -10.455], [-1.497, 9.817, -10.434], [-0.002, 1.809, -10.446], [-4.638, 9.715, -10.432], [1.487, 4.487, -10.404], [0.016, 7.045, -10.387], [-1.54, 4.438, -10.354], [0.027, 8.875, -9.823], [3.059, 3.563, -9.829], [-4.634, 11.524, -9.812], [-3.052, 8.898, -9.79], [-1.562, 11.557, -9.732], [-0.001, 3.56, -9.73], [-1.528, 6.215, -9.716], [1.55, 6.224, -9.684], [0.008, 8.882, -7.895], [3.071, 3.558, -7.905], [-4.622, 11.537, -7.901], [-3.068, 8.893, -7.885], [-1.547, 11.551, -7.86], [-1.536, 6.22, -7.838], [0.001, 3.552, -7.848], [1.54, 6.218, -7.818], [-4.61, 7.995, -7.27], [1.544, 2.658, -7.266], [-1.532, 8.005, -7.254], [4.608, 2.672, -7.262], [-3.085, 10.66, -7.253], [-3.079, 5.338, -7.233], [3.08, 5.321, -7.237], [-0.001, 5.327, -7.222], [-4.612, 7.995, -5.361], [-3.08, 10.659, -5.356], [-3.08, 5.335, -5.341], [-1.536, 8.002, -5.353], [-1.535, 2.657, -5.345], [-0.0, 5.327, -5.336], [-0.001, 0.005, -5.36], [1.543, 2.66, -5.36], [-1.538, 11.547, -4.728], [1.538, 0.887, -4.722], [-0.001, 8.887, -4.717], [-3.077, 8.884, -4.723], [1.541, 6.218, -4.716], [-1.539, 6.223, -4.717], [3.076, 3.548, -4.718], [0.004, 3.548, -4.718], [-1.538, 11.546, -2.831], [1.538, 0.888, -2.831], [0.0, 8.882, -2.831], [-3.077, 8.882, -2.831], [1.538, 6.217, -2.831], [-1.538, 6.217, -2.831], [3.077, 3.553, -2.831], [0.0, 3.553, -2.831], [-3.077, 12.434, -2.204], [0.0, 1.776, -2.204], [-1.538, 9.77, -2.204], [-4.615, 9.77, -2.204], [0.0, 7.105, -2.204], [-3.077, 7.105, -2.204], [1.538, 4.441, -2.204], [-1.538, 4.441, -2.204], [-3.077, 12.434, -0.317], [0.0, 1.776, -0.317], [-1.538, 9.77, -0.317], [-4.615, 9.77, -0.317], [0.0, 7.105, -0.317], [-3.077, 7.105, -0.317], [1.538, 4.441, -0.317], [-1.538, 4.441, -0.317], [-4.615, 7.993, 0.307], [-3.077, 10.658, 0.307], [-3.077, 5.329, 0.307], [-1.538, 7.993, 0.307], [-1.538, 2.664, 0.307], [0.0, 5.329, 0.307], [0.0, 0.0, 0.307], [1.538, 2.664, 0.307], [-4.615, 7.993, 2.2], [-3.077, 10.658, 2.2], [-3.077, 5.329, 2.2], [-1.538, 7.993, 2.2], [-1.538, 2.664, 2.2], [0.0, 5.329, 2.2], [0.0, 0.0, 2.2], [1.538, 2.664, 2.2], [-3.077, 12.434, 2.831], [0.0, 1.776, 2.831], [-1.538, 9.77, 2.831], [-4.615, 9.77, 2.831], [0.0, 7.105, 2.831], [-3.077, 7.105, 2.831], [1.538, 4.441, 2.831], [-1.538, 4.441, 2.831], [-3.078, 12.436, 4.702], [-0.005, 1.778, 4.712], [-1.539, 9.767, 4.71], [-4.614, 9.761, 4.705], [0.004, 7.104, 4.728], [-3.075, 7.102, 4.716], [1.535, 4.44, 4.719], [-1.536, 4.437, 4.722], [-1.546, 11.542, 5.332], [1.538, 0.885, 5.31], [-0.0, 8.889, 5.36], [-3.073, 8.876, 5.347], [1.547, 6.211, 5.37], [-1.539, 6.212, 5.359], [3.07, 3.554, 5.348], [-0.0, 3.55, 5.37], [-4.618, 11.538, 7.168], [-1.559, 11.55, 7.208], [3.073, 3.542, 7.232], [-1.54, 6.205, 7.247], [-3.078, 8.882, 7.231], [-0.005, 8.901, 7.25], [1.552, 6.21, 7.263], [0.018, 3.544, 7.267], [-0.003, 0.0, 7.799], [-3.092, 10.655, 7.838], [-1.543, 7.991, 7.86], [-4.634, 8.036, 7.861], [1.556, 2.627, 7.862], [1.529, 7.993, 7.872], [0.011, 5.326, 7.887], [-1.512, 2.643, 7.921], [-5.937, 10.722, 9.662], [-4.706, 8.507, 9.694], [-1.218, 7.803, 9.705], [-3.432, 10.626, 9.714], [1.198, 7.82, 9.736], [1.485, 2.296, 9.738], [0.038, 5.631, 9.765], [-1.201, 2.494, 9.789], [0.22, 3.767, 11.147], [3.124, 3.283, 11.197], [-1.889, 6.061, 11.167], [-0.247, 9.388, 11.198], [1.916, 6.032, 11.318], [-2.865, 8.579, 11.402], [-1.943, 11.511, 11.449], [-5.72, 10.771, 13.286], [1.789, 4.055, 13.34], [-4.551, 8.511, 13.356], [1.031, 8.638, 13.301], [-0.898, 4.97, 13.282], [2.658, 1.572, 13.433], [-1.362, 7.581, 13.382], [-0.447, 2.457, 13.458], [-2.297, 9.956, 13.493], [-1.934, 3.104, 15.442], [1.124, 1.987, 15.493], [-2.962, 8.041, 15.402], [0.122, 6.884, 15.326], [-1.674, 11.681, 15.439], [0.409, 4.396, 15.524], [3.402, 3.355, 15.518], [-0.583, 9.329, 15.444], [-2.244, 5.603, 15.441], [-4.023, 10.347, 15.446], [1.932, 3.828, 17.63], [-5.594, 10.82, 17.532], [0.832, 8.752, 17.53], [-1.05, 4.948, 17.65], [-2.274, 9.84, 17.459], [-0.396, 2.516, 17.609], [-3.291, 12.146, 17.536], [-1.481, 7.444, 17.475], [1.276, 6.263, 17.604], [-4.567, 8.492, 17.503], [1.333, 1.985, 19.652], [-1.546, 11.653, 19.562], [-0.312, 6.777, 19.664], [-1.881, 2.997, 19.76], [-3.043, 7.903, 19.571], [3.64, 3.318, 19.632], [-3.826, 10.298, 19.585], [-2.592, 5.423, 19.75], [0.39, 4.338, 19.716], [-0.765, 9.257, 19.583]]}, "structure_relaxed_in_r2scan": {"lattice_angstrom": [[4.615, 2.664, 0.0], [-6.153, 10.658, 0.0], [-0.562, -1.8, 36.649]], "species": ["Pd", "Zn", "Pd", "Zn", "Zn", "Pd", "Pd", "Zn", "Zn", "Pd", "Zn", "Pd", "Zn", "Zn", "Zn", "Pd", "Pd", "Pd", "Pd", "Pd", "Si", "Si", "Si", "Si", "Si", "Si", "Si", "Si", "C", "C", "C", "C", "C", "C", "C", "C", "Si", "Si", "Si", "Si", "Si", "Si", "Si", "Si", "C", "C", "C", "C", "C", "C", "C", "C", "Si", "Si", "Si", "Si", "Si", "Si", "Si", "Si", "C", "C", "C", "C", "C", "C", "C", "C", "Si", "Si", "Si", "Si", "Si", "Si", "Si", "Si", "C", "C", "C", "C", "C", "C", "C", "C", "Si", "Si", "Si", "Si", "Si", "Si", "Si", "Si", "C", "C", "C", "C", "C", "C", "C", "C", "Si", "Si", "Si", "Si", "Si", "Si", "Si", "Si", "C", "C", "C", "C", "C", "C", "C", "C", "Si", "Si", "Si", "Si", "Si", "Si", "Si", "Si", "C", "C", "C", "C", "C", "C", "C", "C", "Si", "Si", "Si", "Si", "Si", "Si", "Si", "Si", "C", "C", "C", "C", "C", "C", "C", "C", "Si", "Si", "Si", "Si", "Si", "Si", "Si", "Si", "Pd", "Pd", "Pd", "Pd", "Pd", "Zn", "Zn", "Zn", "Zn", "Pd", "Zn", "Zn", "Pd", "Pd", "Pd", "Zn", "Zn", "Zn", "Zn", "Zn", "Zn", "Pd", "Pd", "Pd", "Pd", "Pd", "Zn", "Zn", "Zn", "Zn", "Zn", "Pd", "Pd", "Pd", "Pd", "Pd", "Zn", "Zn", "Zn", "Zn", "Zn", "Pd", "Pd", "Pd", "Pd", "Pd"], "cartesian_positions_angstrom": [[-2.972, 5.358, -14.931], [1.361, 2.026, -14.97], [3.678, 3.353, -14.941], [-1.728, 11.594, -14.934], [-1.961, 3.016, -14.85], [-4.051, 10.275, -14.959], [0.361, 4.313, -14.884], [-3.567, 7.816, -14.823], [-0.619, 6.616, -14.773], [-1.211, 9.122, -14.859], [-5.528, 10.762, -12.808], [-3.231, 12.172, -12.857], [0.232, 8.437, -12.74], [2.258, 4.01, -12.804], [-2.741, 9.658, -12.745], [-2.218, 7.188, -12.738], [0.052, 2.472, -12.763], [-1.665, 4.514, -12.672], [-0.437, 10.965, -12.602], [0.58, 5.944, -12.521], [-3.026, 7.133, -10.461], [-3.1, 12.43, -10.464], [-1.494, 9.841, -10.413], [-0.003, 1.81, -10.457], [-4.644, 9.716, -10.409], [1.5, 4.496, -10.408], [0.011, 7.066, -10.408], [-1.539, 4.45, -10.366], [0.029, 8.887, -9.818], [3.062, 3.568, -9.819], [-4.638, 11.528, -9.803], [-3.05, 8.908, -9.787], [-1.571, 11.574, -9.707], [-0.002, 3.571, -9.743], [-1.533, 6.222, -9.73], [1.553, 6.238, -9.693], [0.011, 8.886, -7.897], [3.072, 3.56, -7.906], [-4.626, 11.54, -7.9], [-3.068, 8.899, -7.887], [-1.552, 11.561, -7.854], [-1.537, 6.224, -7.854], [-0.0, 3.558, -7.862], [1.543, 6.225, -7.832], [-4.61, 7.999, -7.261], [1.541, 2.663, -7.26], [-1.531, 8.007, -7.251], [4.606, 2.679, -7.244], [-3.087, 10.664, -7.24], [-3.077, 5.342, -7.229], [3.08, 5.326, -7.235], [0.0, 5.334, -7.224], [-4.612, 7.996, -5.361], [-3.082, 10.661, -5.354], [-3.079, 5.336, -5.344], [-1.535, 8.002, -5.355], [-1.536, 2.662, -5.348], [-0.001, 5.331, -5.342], [-0.003, 0.008, -5.356], [1.541, 2.664, -5.361], [-1.538, 11.549, -4.722], [1.536, 0.891, -4.716], [-0.001, 8.887, -4.714], [-3.076, 8.884, -4.719], [1.54, 6.221, -4.713], [-1.538, 6.224, -4.714], [3.074, 3.553, -4.714], [0.002, 3.552, -4.716], [-1.538, 11.546, -2.831], [1.538, 0.888, -2.831], [0.0, 8.882, -2.831], [-3.077, 8.882, -2.831], [1.538, 6.217, -2.831], [-1.538, 6.217, -2.831], [3.077, 3.553, -2.831], [0.0, 3.553, -2.831], [-3.077, 12.434, -2.204], [0.0, 1.776, -2.204], [-1.538, 9.77, -2.204], [-4.615, 9.77, -2.204], [0.0, 7.105, -2.204], [-3.077, 7.105, -2.204], [1.538, 4.441, -2.204], [-1.538, 4.441, -2.204], [-3.077, 12.434, -0.317], [0.0, 1.776, -0.317], [-1.538, 9.77, -0.317], [-4.615, 9.77, -0.317], [0.0, 7.105, -0.317], [-3.077, 7.105, -0.317], [1.538, 4.441, -0.317], [-1.538, 4.441, -0.317], [-4.615, 7.993, 0.307], [-3.077, 10.658, 0.307], [-3.077, 5.329, 0.307], [-1.538, 7.993, 0.307], [-1.538, 2.664, 0.307], [0.0, 5.329, 0.307], [0.0, 0.0, 0.307], [1.538, 2.664, 0.307], [-4.615, 7.993, 2.2], [-3.077, 10.658, 2.2], [-3.077, 5.329, 2.2], [-1.538, 7.993, 2.2], [-1.538, 2.664, 2.2], [0.0, 5.329, 2.2], [0.0, 0.0, 2.2], [1.538, 2.664, 2.2], [-3.077, 12.434, 2.831], [0.0, 1.776, 2.831], [-1.538, 9.77, 2.831], [-4.615, 9.77, 2.831], [0.0, 7.105, 2.831], [-3.077, 7.105, 2.831], [1.538, 4.441, 2.831], [-1.538, 4.441, 2.831], [-3.075, 12.438, 4.707], [-0.004, 1.78, 4.715], [-1.54, 9.767, 4.713], [-4.615, 9.762, 4.71], [0.004, 7.103, 4.731], [-3.074, 7.101, 4.719], [1.539, 4.439, 4.724], [-1.535, 4.436, 4.726], [-1.546, 11.542, 5.333], [1.541, 0.886, 5.31], [0.0, 8.888, 5.352], [-3.074, 8.876, 5.342], [1.548, 6.209, 5.366], [-1.538, 6.211, 5.353], [3.076, 3.555, 5.348], [0.002, 3.552, 5.365], [-4.611, 11.54, 7.171], [-1.555, 11.552, 7.215], [3.085, 3.543, 7.239], [-1.541, 6.204, 7.246], [-3.077, 8.88, 7.231], [-0.005, 8.894, 7.244], [1.552, 6.207, 7.267], [0.018, 3.547, 7.268], [0.011, -0.001, 7.802], [-3.088, 10.655, 7.838], [-1.543, 7.99, 7.852], [-4.632, 8.028, 7.854], [1.563, 2.636, 7.85], [1.525, 7.99, 7.872], [0.007, 5.328, 7.884], [-1.508, 2.64, 7.92], [-5.912, 10.74, 9.675], [-4.703, 8.491, 9.691], [-1.208, 7.797, 9.696], [-3.425, 10.567, 9.71], [1.196, 7.82, 9.738], [1.448, 2.371, 9.726], [0.027, 5.646, 9.761], [-1.167, 2.477, 9.791], [0.221, 3.819, 11.168], [3.112, 3.254, 11.198], [-1.902, 6.055, 11.175], [-0.259, 9.385, 11.205], [1.95, 6.029, 11.281], [-2.856, 8.522, 11.402], [-1.975, 11.494, 11.399], [-5.758, 10.754, 13.266], [1.789, 4.017, 13.33], [-4.581, 8.504, 13.337], [1.017, 8.634, 13.321], [-0.873, 4.982, 13.295], [2.642, 1.534, 13.417], [-1.392, 7.569, 13.398], [-0.462, 2.444, 13.418], [-2.312, 9.943, 13.491], [-1.921, 3.102, 15.412], [1.11, 1.975, 15.47], [-2.985, 8.038, 15.404], [0.092, 6.893, 15.348], [-1.712, 11.669, 15.438], [0.431, 4.394, 15.511], [3.393, 3.347, 15.502], [-0.611, 9.332, 15.458], [-2.244, 5.594, 15.448], [-4.056, 10.331, 15.45], [1.944, 3.846, 17.622], [-5.621, 10.816, 17.53], [0.805, 8.759, 17.53], [-1.014, 4.959, 17.636], [-2.301, 9.852, 17.47], [-0.373, 2.528, 17.596], [-3.328, 12.154, 17.544], [-1.522, 7.441, 17.52], [1.305, 6.288, 17.587], [-4.585, 8.493, 17.532], [1.332, 2.012, 19.669], [-1.566, 11.68, 19.565], [-0.269, 6.807, 19.658], [-1.864, 3.035, 19.745], [-3.085, 7.934, 19.594], [3.633, 3.348, 19.642], [-3.839, 10.328, 19.616], [-2.563, 5.474, 19.723], [0.424, 4.374, 19.705], [-0.788, 9.273, 19.61]]}}], "notes_on_the_results": {"notes": ["the search could add or remove atoms at the chemical potentials given, as if from a reservoir, and the interface energy includes what that gained; had the two crystals been their only source, with pure elements left over, the same cells would give 2.50 J/m², or less if those elements reacted in turn"]}, "run_times": ["structure search with the learned potential PET-MAD, 4 runs (173 to 202 atoms): 693 to 1,103 s each on 16 vCPUs (AMD EPYC).", "r²SCAN relaxation in our DFT code, 3 runs (173 to 202 atoms): 202 to 269 s each on 16 vCPUs (Intel Xeon).", "r²SCAN single point in our DFT code (173 atoms): 657 s on 16 vCPUs (Intel Xeon).", "r²SCAN single point in our DFT code, 2 runs (173 to 202 atoms): 194 to 567 s each on 16 vCPUs (Intel Xeon)."]}